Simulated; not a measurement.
{"formula": "Rb3TiSe3", "space_group": "C2/m", "property": "effective masses", "method": {"name": "r²SCAN+rVV10 without spin–orbit coupling or phonons, as the bare bands' conductivity masses, averaged over each edge's carriers at 300 K", "program": "The DFT code and BoltzTraP2 26.3.1", "known_error": "We have no test on magnets or on bands as narrow as its holes', whose masses depend strongly on the functional, and whose real carriers often hop as small polarons."}, "notes": ["A carrier's mass is the harmonic mean over directions.", "The distance to the next band is the least at one k-point, among the states within 0.1 eV of the edge.", "The moments are held in their order, which a real crystal may have lost at 300 K. Another order, even of nearly the same energy, can halve or double a heavy mass.", "Values are capped at 50 mₑ. A heavier mass is only rough, and the interpolation's noise can make it far too light.", "Coordinates of k are in the reciprocal axes of the conventional cell.", "The remaining notes are on the crystal's structure and ground state.", "r²SCAN+rVV10 can choose the wrong magnetic order, or give one to a crystal that really has none."], "caution": "Some of these results are doubtful; see the notes after them.", "values": {"electron_mass_mₑ": 1.2, "electron_masses_by_direction_mₑ": {"at 3° from [101]": 0.76, "along b": 1.1, "along [10−1]": 3.5}, "electron_density_of_states_mass_mₑ": 1.4, "effective_density_of_conduction_states_at_300_K_per_cm3": 4e+19, "conduction_bottom_at": "zone-boundary point k = (0, 1, 0)", "distance_to_the_next_conduction_band_of_its_spin_eV": 0.03, "hole_mass_mₑ": 29, "hole_masses_by_direction_mₑ": {"at 5° from the normal to the ab plane": 13, "at 5° from a": 42, "along b": "over 50"}, "hole_density_of_states_mass_mₑ": 15, "effective_density_of_valence_states_at_300_K_per_cm3": 1.5e+21, "valence_top_at": "zone-boundary point k = (0.5, 0.5, 0)", "distance_to_the_next_valence_band_of_its_spin_eV": 1.93}, "structure": {"cell": {"a": 8.865, "b": 13.294, "c": 8.458, "beta": 106.01}, "sites": [["Rb", "4g", 0, 0.169, 0], ["Rb", "4h", 0, 0.2854, 0.5], ["Rb", "4i", 0.3894, 0, 0.1323], ["Ti", "4i", 0.1437, 0, 0.6387], ["Se", "4i", 0.1305, 0, 0.3423], ["Se", "8j", 0.221, 0.3518, 0.2244]], "relaxed_in": "r²SCAN+rVV10", "starting_structure": "a calculated one from the Alexandria database"}, "ground_state": {"method": "r²SCAN+rVV10", "program": "dft", "energy_above_hull_meV_per_atom": 9, "magnetic_order": "antiferromagnetic", "kind_of_order_is_decided_in_this_method": false}, "notes_on_the_results": {"notes": ["Holes, whose edge lies at the zone-boundary point k = (0.5, 0.5, 0): 12.6 mₑ at 5° from the normal to the ab plane, 41.7 at 5° from a and 1200 along b, with a harmonic mean of 28.8. Their density-of-states mass, with all bands and valleys, is 15.2 mₑ. At the edge's own wavevector, the next band of its spin lies 2.09 eV lower. Among the states within 0.1 eV of the edge, that vertical distance falls to about 1.93 eV.", "HSE06 puts the valence top at zone-boundary point k = (0, 1, 0), so the holes' masses may differ from these.", "The gap of these bands, 0.74 eV, is well under HSE06's, 1.98, so their edges may be other states than the real ones, or have other shapes.", "The remaining notes are on the crystal's structure and ground state.", "The magnetic order is undecided, since the lowest states are too close to rank with confidence.", "Where a spin is spread over several atoms, as here, the gap in r²SCAN+rVV10 was typically about half of HSE06's in our tests."]}, "run_times": {"this_property": ["r²SCAN+rVV10 single point with band energies, 5 runs (14 atoms, 84 k-points, spin-polarised): from 1.8 min (bands at 320 k-points) to 3.7 min (bands at 262 k-points) on 16 vCPUs, summing to 13 min.", "BoltzTraP2, band interpolation and Boltzmann transport (14 atoms, 10 bands, 480 irreducible k-points): 4 s on 4 vCPUs (AMD EPYC).", "Together these used 3.5 vCPU-hours."]}}